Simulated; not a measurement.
{"formula": "Mn3Cr2Si3O12", "space_group": "Ia-3d", "property": "dielectric response", "method": {"name": "r²SCAN+U (U = 1.7 eV on Mn and 1 eV on Cr) finite displacements for the vibrations and the Born charges, by forces and Berry phases, and HSE06 perturbation theory for the electronic permittivity, at 0 K, in its magnetic order", "program": "dft", "known_error": "In our tests of this method on magnetic insulators in which HSE06 gave a value, most of them with a U, the electronic permittivity was typically 5% from the measured one (12 crystals, whose mean errors reached 10%), and the static one typically 7% (15, many measured at room temperature, whose mean errors reached 21%)."}, "notes": ["Perturbation theory here doesn't take r²SCAN with spin, so the electronic permittivity is HSE06's, on the same structure.", "The indices and the reflectance, at normal incidence, hold well below the gap and above the vibrations, and the polarisability is by Clausius and Mossotti's relation.", "Tensors have x along a and y in the plane of a and b, and a Born tensor is that of the atom at its site's listed position, with a row for each direction of the field.", "The listed frequencies are harmonic, at Γ and transverse, with each degenerate set given once. Stability away from Γ wasn't calculated.", "The remaining notes are on the crystal's structure and ground state.", "In our tests on oxides, the gap in r²SCAN with a U missed measured ones by 0.5 eV on average, and was about as often too wide as too narrow.", "r²SCAN+U can choose the wrong magnetic order, or give one to a crystal that really has none."], "structure": {"cell": {"a": 11.782}, "sites": [["Mn", "24c", 0.125, 0, 0.25], ["Cr", "16a", 0, 0, 0], ["Si", "24d", 0.375, 0, 0.25], ["O", "96h", 0.036, 0.0509, 0.6558]], "relaxed_in": "r²SCAN+U (U = 1.7 eV on Mn and 1 eV on Cr)", "starting_structure": "a calculated one from the Materials Project"}, "values": {"static_permittivity": 12.7, "electronic_permittivity": 3.64, "ionic_permittivity": 9.03, "refractive_index": 1.91, "principal_refractive_indices": [1.908, 1.908, 1.908], "birefringence": 0.0, "reflectance_below_the_gap": 0.098, "electronic_polarisability_Å3_per_formula_unit": 22.8, "static_permittivity_tensor": [[12.7, 0, 0], [0, 12.7, 0], [0, 0, 12.7]], "electronic_permittivity_tensor": [[3.64, 0, 0], [0, 3.64, 0], [0, 0, 3.64]], "born_charges_e": [{"site": "Mn", "mean": 2.5, "tensor": [[2.58, 0, 0], [0, 2.46, 0.11], [0, 0.11, 2.46]]}, {"site": "Cr", "mean": 3.24, "tensor": [[3.24, -0.23, -0.06], [-0.06, 3.24, -0.23], [-0.23, -0.06, 3.24]]}, {"site": "Si", "mean": 3.5, "tensor": [[3.89, 0, 0], [0, 3.3, -0.35], [0, 0.35, 3.3]]}, {"site": "O", "mean": -2.04, "tensor": [[-1.9, 0.07, -0.43], [0.1, -1.62, 0.02], [-0.52, 0.13, -2.61]]}], "infrared_active_frequencies_cm-1": [97, 121, 142, 179, 209, 282, 291, 328, 372, 395, 425, 502, 543, 608, 831, 847, 909], "permittivity_that_each_adds": [1.63, 1.25, 1.14, 0.7, 0.19, 0.1, 0.44, 0.79, 0.06, 0.71, 0.61, 0.01, 0.34, 0.01, 0.58, 0.21, 0.25], "other_optical_frequencies_cm-1": [106, 107, 118, 128, 128, 147, 155, 158, 168, 180, 182, 187, 190, 212, 214, 222, 230, 230, 239, 258, 259, 270, 278, 284, 286, 296, 301, 312, 318, 326, 328, 332, 338, 346, 352, 353, 362, 363, 365, 367, 385, 401, 436, 441, 445, 446, 448, 450, 481, 486, 488, 491, 505, 520, 543, 550, 566, 574, 587, 590, 602, 609, 661, 838, 850, 855, 860, 862, 865, 866, 875, 881, 888, 891, 896, 927, 931, 962, 989, 1013], "highest_polar_longitudinal_frequency_cm-1": 1002}, "ground_state": {"method": "r²SCAN+U", "program": "dft", "energy_above_hull_meV_per_atom": 14, "magnetic_order": "ferromagnetic"}, "notes_on_the_results": {"notes": ["Of the 9.03 that the ions add to the mean permittivity, 1.63 comes from the vibration at 97 cm⁻¹ (kinetic energy 80% Mn), 1.25 from that at 121 cm⁻¹ (43% Mn, 32% O, 13% Cr and 11% Si) and 1.14 from that at 142 cm⁻¹ (45% Mn, 30% O, 14% Si and 11% Cr). The polar vibrations' mean frequency, weighted by what each adds and taken over inverse squares, is 157 cm⁻¹.", "The lowest optical vibration's kinetic energy is 80% Mn, and the highest one's 61% O and 39% Si.", "The structure's symmetry forbids piezoelectricity.", "For comparison, the crystal was relaxed again and calculated wholly in PBEsol, with a U of 2.8 eV on Cr and 3.9 eV on Mn. Its volume there is the same. Its gap on the k-mesh is then 2.79 eV. That gives a mean electronic permittivity of 4.16 and a static one of 13.3, with the lowest vibration at 95 cm⁻¹. That relaxation, and any run in PBEsol with phonons or Berry phases, count in this record's times, but not in its values."]}, "run_times": {"this_property": ["r²SCAN+U finite-difference Γ-point phonons with their ground state (80 atoms, 3×3×3 k-mesh, spin-polarised): 8.6 min on 16 vCPUs (AMD EPYC).", "r²SCAN+U single point with Berry-phase polarisation, 12 runs (80 atoms, 3×3×3 k-mesh, spin-polarised): 31 s to 3.7 min each on 16 vCPUs, summing to 20 min.", "HSE06 single point (80 atoms, 2×2×2 k-mesh, spin-polarised): 3.2 min on 16 vCPUs (Intel Xeon).", "HSE06 DFPT permittivity and Born charges with their ground state (80 atoms, 2×2×2 k-mesh, further k-points of its own for the field's response, spin-polarised): 17 min on 32 vCPUs (Intel Xeon).", "PBEsol+U single point, 2 runs (80 atoms, spin-polarised): 19 s (3×3×3 k-mesh) and 39 s (4×4×4 k-mesh) on 16 vCPUs.", "PBEsol+U relaxation (80 atoms, 3×3×3 k-mesh, spin-polarised, 5 steps): 22 s on 16 vCPUs (AMD EPYC).", "PBEsol+U single point with band energies, 3 runs (80 atoms, 4×4×4 k-mesh, spin-polarised): from 37 s (bands at 11 k-points) to 40 s (bands at 8 k-points) on 16 vCPUs (AMD EPYC), summing to 1.9 min.", "PBEsol+U DFPT Γ-point phonons, permittivity and Born charges with their ground state (80 atoms, 3×3×3 k-mesh, further k-points of its own for the field's response, spin-polarised): 5.0 min on 16 vCPUs (AMD EPYC).", "Together these used 20 vCPU-hours."]}}